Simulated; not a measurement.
{"formula": "CeMgPt", "space_group": "P-62m", "property": "magnetic moments under pressure", "method": {"name": "r²SCAN, from cells of slightly less and more volume with the shape and atoms relaxed, at 0 K", "program": "dft", "known_error": "In our tests of r²SCAN on three strongly magnetic metals, the net moment's fall with pressure was within 12% of the measured one in two of them, but three times too small in YFe₂, and in 29 crystals whose d ln m/d ln V was 1 or more, another meta-GGA found no magnetic order in half, and typically differed by a factor of two in the rest."}, "notes": ["The values leave out spin–orbit coupling.", "The remaining notes are on the crystal's structure and ground state.", "r²SCAN leaves the 4f electron of trivalent Ce at the Fermi level, which can make an insulator a metal. A partly filled 4f shell has several states in r²SCAN, and a calculation can end in one that is up to 0.1 eV per atom above the lowest.", "r²SCAN can give a metal moments that are too large, or that the real one lacks, and can choose the wrong order."], "caution": "Some of these results are doubtful; see the notes after them.", "structure": {"cell": {"a": 7.594, "c": 4.099}, "sites": [["Ce", "3f", 0.4158, 0, 0], ["Mg", "3g", 0.7637, 0, 0.5], ["Pt", "1a", 0, 0, 0], ["Pt", "2d", "1/3", "2/3", 0.5]], "relaxed_in": "r²SCAN", "starting_structure": "a measured one from the Crystallography Open Database"}, "values": {"log_moment_slope_with_log_volume": 0.78, "hydrostatic_bulk_modulus_GPa": 73.2}, "ground_state": {"method": "r²SCAN", "program": "dft", "energy_above_hull_meV_per_atom": 0, "magnetic_order": "ferromagnetic", "kind_of_order_is_decided_in_this_method": false}, "notes_on_the_results": {"notes": ["With 2% less and more volume (steps of 0.02 in ln V), and the shape and atoms relaxed, in the same magnetic order, the pressure changes by +1.52 and −1.41 GPa, which is a bulk modulus of 73.2 GPa. Each 1% of volume changes a by 0.37% and c by 0.26%.", "The integral of the spin density's size, which is 0.42 μB per atom, changes by −1.58% when squeezed and by +1.55% when stretched, so d ln m/d ln V is 0.78. The net moment changes by −0.018 and +0.018 μB per formula unit.", "Its elastic constants didn't settle whether the structure is mechanically stable, and these results are for it with its symmetry kept.", "The remaining notes are on the crystal's structure and ground state.", "The magnetic order is undecided, since the lowest states are too close to rank with confidence."]}, "run_times": {"this_property": ["r²SCAN relaxation in a fixed cell, with its SCF unconverged, 7 runs (18 atoms, 224 k-points, spin-polarised): 14 to 27 min each on 16 vCPUs (AMD EPYC), summing to 2.1 h.", "r²SCAN relaxation in a fixed cell, 7 runs (18 atoms, 224 k-points, spin-polarised): from 33 min (1 step) to 58 min (5 steps) on 32 vCPUs (AMD EPYC), summing to 5.4 h.", "Together these used 207 vCPU-hours."]}}